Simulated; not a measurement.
{"formula": "Co3Pt", "space_group": "Pmmn", "property": "magnetic ground state among collinear orders", "method": {"name": "r²SCAN", "program": "dft", "known_error": "On metals of V to Ni other than oxides and halides in our tests, it told rightly whether a magnet has a net moment or is an antiferromagnet in 82 of 96, made strong magnets' net moments 14% too large on average, and gave moments to 13 of 22 that have no magnetic order. Its competing phases and elements may have used one too. Put on one zero, their energies agreed within 0.13 meV per atom in nine of ten, but about one magnetic run in fifty ended in another state."}, "notes": ["The moments are spins alone, and a site's is that within a sphere whose radius is about 0.4 of its atom's shortest bond.", "A label such as Co1 counts that element's sites, in the structure's order.", "The values with spin–orbit coupling rest on a further run, with no atom moved and the spins started along c. All the others leave it out.", "Moments that are too large can reverse the polarisation's sign, as they do in iron.", "r²SCAN puts the magnetic metals Cr, Fe and Co too low in energy beside many of their compounds, so one that has been made can seem unstable, most of all where that element is among its competing phases.", "In our tests r²SCAN made most magnetic metals' net moments too large, a few by over half. A weak moment can be several times too large, and even a large one may not be real."], "caution": "Some of these results are doubtful; see the notes after them.", "values": {"magnetic_order": "ferromagnetic", "kind_of_order_is_decided_in_this_method": true, "net_moment_μB_per_formula_unit": 6.03, "magnetisation_T": 1.46, "site_moments_μB": {"Co1": 2.01, "Co2": 2.05, "Pt": 0.38}, "spin_polarisation_at_fermi_level_percent": -51, "with_spin_orbit": {"sizes_of_spin_moments_μB": {"Co": 2.03, "Pt": 0.38}, "net_spin_moment_μB_per_formula_unit": 6.02}, "without_it_on_the_same_k_points": {"sizes_of_spin_moments_μB": {"Co": 2.04, "Pt": 0.38}, "net_spin_moment_μB_per_formula_unit": 6.03}, "list_of_orders": [{"order": "parallel spins", "energy_meV_per_magnetic_atom": 0}, {"order": "spins opposed in none of the Co1–Co2 pairs at 2.47 Å, none of the Co2–Co2 pairs at 2.50 Å, none at 2.56 Å and all of the Co1–Co2 pairs at 2.73 Å", "energy_meV_per_magnetic_atom": 123}, {"order": "spins opposed in none of the Co1–Co2 pairs at 2.47 Å, half of the Co2–Co2 pairs at 2.50 Å, none at 2.56 Å and none of the Co1–Co2 pairs at 2.73 Å", "energy_meV_per_magnetic_atom": 213}, {"order": "spins opposed in all of the Co1–Co2 pairs at 2.47 Å, all of the Co2–Co2 pairs at 2.50 Å, none at 2.56 Å and none of the Co1–Co2 pairs at 2.73 Å", "energy_meV_per_magnetic_atom": 262}]}, "measured": ["Measured on Co3Pt (phase not stated): saturation magnetisation 1.382 T.", "Measured on Co3Pt (phase not stated): saturation magnetisation 1.382 T (chemically ordered)."], "structure": {"origin_choice": 2, "cell": {"a": 4.118, "b": 5.183, "c": 4.495}, "sites": [["Co", "2a", 0.25, 0.25, 0.1904], ["Co", "4e", 0.25, 0.5026, 0.6573], ["Pt", "2b", 0.25, 0.75, 0.1605]], "relaxed_in": "r²SCAN", "starting_structure": "a calculated one from the Alexandria database"}, "ground_state": {"method": "r²SCAN", "program": "dft", "energy_above_hull_meV_per_atom": 21}, "notes_on_the_results": {"notes": ["By their coarse meshes of k-points, the list's energies can be several meV off.", "The polarisation is averaged over about 0.1 eV, and is negative since it favours the minority spin.", "The crystal lies 21 meV per atom above another structure of this formula, one from the Materials Project in space group P6_3/mmc.", "This is the lowest state found from 20 collinear starts. The list's distances and energies, per Co, are from rougher runs with fewer k-points, on the structure relaxed from parallel spins. With the two compared states relaxed and with the full k-points, the best other state lies 112 meV per Co higher. The list leaves out further states, from +255 up."]}}